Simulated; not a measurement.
{"formula": "CrNi5", "space_group": "Cmmm", "property": "magnetic moments under pressure", "method": {"name": "r²SCAN, from cells of slightly less and more volume with the shape and atoms relaxed, at 0 K", "program": "dft", "known_error": "In our tests of r²SCAN on three strongly magnetic metals, the net moment's fall with pressure was within 12% of the measured one in two of them, but three times too small in YFe₂, and in 29 crystals whose d ln m/d ln V was 1 or more, another meta-GGA found no magnetic order in half, and typically differed by a factor of two in the rest."}, "notes": ["The remaining notes are on the crystal's structure and ground state.", "r²SCAN puts the magnetic metals Cr, Fe and Co too low in energy beside many of their compounds, so one that has been made can seem unstable, most of all where that element is among its competing phases.", "r²SCAN can give a metal moments that are too large, or that the real one lacks, and can choose the wrong order."], "caution": "The crystal's structure or ground state is in some doubt; see the notes after the results.", "structure": {"cell": {"a": 3.505, "b": 10.517, "c": 3.528}, "sites": [["Cr", "2a", 0, 0, 0], ["Ni", "2c", 0.5, 0, 0.5], ["Ni", "4i", 0, 0.3333, 0], ["Ni", "4j", 0, 0.1688, 0.5]], "relaxed_in": "r²SCAN", "starting_structure": "a calculated one from the Alexandria database"}, "values": {"log_moment_slope_with_log_volume": 1.99, "hydrostatic_bulk_modulus_GPa": 195}, "ground_state": {"method": "r²SCAN", "program": "dft", "energy_above_hull_meV_per_atom": 28, "magnetic_order": "ferromagnetic", "kind_of_order_is_decided_in_this_method": false}, "notes_on_the_results": {"notes": ["With 2% less and more volume (steps of 0.02 in ln V), and the shape and atoms relaxed, in the same magnetic order, the pressure changes by +4.12 and −3.68 GPa, which is a bulk modulus of 195 GPa. Each 1% of volume changes a by 0.35%, b by 0.30% and c by 0.35%.", "The integral of the spin density's size, which is 0.96 μB per atom, changes by −3.80% when squeezed and by +4.16% when stretched, so d ln m/d ln V is 1.99. The net moment changes by −0.186 and +0.206 μB per formula unit.", "The remaining notes are on the crystal's structure and ground state.", "The magnetic order is undecided, since the lowest states are too close to rank with confidence."]}, "run_times": {"this_property": ["r²SCAN relaxation in a fixed cell, 6 runs (6 atoms, 1,344 k-points, spin-polarised): from 21 s to 28 s (both of those: 3 steps) on 16 vCPUs (AMD EPYC), summing to 2.4 min."]}}